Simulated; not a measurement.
{"formula": "Ca8Al3", "space_group": "P-1", "property": "vacancy", "of": {"defect": "Ca vacancy", "site": ["Ca", "2i", 0.2742, 0.152, 0.8004], "charge": 0}, "method": {"name": "r²SCAN supercell, relaxed in a fixed cell", "program": "dft", "known_error": "In 25 pure metals the vacancy's energy was 0.3 eV from the measured one on average and up to 1.1 eV off; no alloy or metallic compound was checked, and of magnetic compounds only two oxides, whose O vacancies were 0.3 and 0.9 eV too high."}, "notes": ["It is in a ferromagnetic supercell of 66 atoms that repeats every 12.1 Å.", "In the compound the chemical potential of Ca is at most its element's, and wherever it is lower, the vacancy costs less by as much.", "An element's sites are numbered in the order in which the structure lists them."], "caution": "Some of these results are doubtful; see the notes after them.", "structure": {"cell": {"a": 9.463, "b": 9.54, "c": 9.608, "alpha": 99.04, "beta": 100.94, "gamma": 119.75}, "sites": [["Ca", "2i", 0.033, 0.702, 0.1494], ["Ca", "2i", 0.0439, 0.7102, 0.7969], ["Ca", "2i", 0.1677, 0.122, 0.3901], ["Ca", "2i", 0.2018, 0.4974, 0.6107], ["Ca", "2i", 0.2742, 0.152, 0.8004], ["Ca", "2i", 0.3793, 0.4006, 0.149], ["Ca", "2i", 0.4206, 0.7687, 0.3937], ["Ca", "2i", 0.4622, 0.0612, 0.1707], ["Al", "1a", 0, 0, 0], ["Al", "1h", 0.5, 0.5, 0.5], ["Al", "2i", 0.1762, 0.8403, 0.5262], ["Al", "2i", 0.3267, 0.6623, 0.9998]], "relaxed_in": "r²SCAN", "starting_structure": "a calculated one from the Materials Project"}, "values": {"formation_energy_with_its_atom_put_in_its_element_eV": 0.56, "the_same_with_no_atom_moved_eV": 1.3, "element_as": "fcc Ca (space group Fm-3m)", "change_of_net_moment_muB": null}, "ground_state": {"method": "r²SCAN", "program": "dft", "energy_above_hull_meV_per_atom": 0, "magnetic_order": "ferromagnetic", "kind_of_order_is_decided_in_this_method": false}, "notes_on_the_results": {"notes": ["Of the sites that DFT relaxed, the cheapest is Ca5.", "Relaxing moves the nearest atoms: 3 Al by between 0.02 Å inwards and 0.20 Å outwards; 7 Ca by 0.13 to 1.78 Å inwards. The distances that shorten by 0.4 Å or more, to under 3.6 Å, are 1 Ca–Ca from 3.98 to 3.50 Å, 1 Ca–Ca from 4.18 to 3.52 Å and 1 Al–Ca from 4.07 to 3.49 Å.", "It changes the crystal's net moment by −2.80 μB. The supercell loses most of its net moment, so a lone defect's effect on the moment may be very different.", "A learned potential (PET-OMat) gave DFT its first guesses, and found no other low minimum by pushing the atoms around this vacancy. From the undistorted crystal, DFT reached the same energy. Also relaxed: Ca2, at the same energy (its largest move is Ca's 1.87 Å and its shortest new contact is Al–Ca at 3.49 Å); Ca8, 0.67 eV higher (its largest move is Ca's 0.52 Å); Ca4, 0.79 eV higher (its largest move is Ca's 0.69 Å); Ca7, 0.81 eV higher; Ca3, 0.88 eV higher. Part of that comparison is only on the relaxation's coarser k-points. Ca1 and Ca6 don't count, since on relaxing a neighbour moves into the vacancy.", "The remaining notes are on the crystal's structure and ground state.", "The magnetic order is undecided, since a rougher run with opposed spins, which are slight within the atomic spheres, ended near or below parallel spins and wasn't followed up. DFT often gives a metal weak moments that the real one lacks, so this one's may not be real."]}, "run_times": {"this_property": ["The learned potential PET-OMat, relaxations of a supercell with a vacancy (65 atoms, 8 defect positions): 1.9 min on 16 vCPUs (AMD EPYC).", "r²SCAN relaxation in a fixed cell, 15 runs (12 k-points, spin-polarised): from 5.4 min (66 atoms, 6 steps) to 23 min (65 atoms, 17 steps) on 16 vCPUs (AMD EPYC), summing to 2.6 h.", "r²SCAN single point, 12 runs (spin-polarised): from 50 s (22 atoms, 36 k-points) to 59 min (65 atoms, 72 k-points) on 16 vCPUs (AMD EPYC), summing to 2.6 h.", "Together these used 84 vCPU-hours.", "Its runs, timed or not, include those on the perfect crystal, but not any shared ones behind its element's energy."]}}